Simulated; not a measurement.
{"formula": "CsY(BH4)4", "space_group": "I4_1/a", "property": "refractive index and optical absorption", "method": {"name": "r²SCAN by independent particles, moved to HSE06's gap, without excitons, local fields, phonons or spin–orbit coupling", "program": "dft", "known_error": "In our tests on 54 crystals with direct gaps over 1.2 eV, it missed the refractive index measured below the gap by 3% on average, while Abbe numbers were about a quarter too high, and absorption near the edge was often only half the measured."}, "notes": ["The onsets share the error of HSE06's gap. In our tests on 19 crystals other than halides to which it gave over 6 eV, HSE06 missed the measured gap, mostly an edge of absorption, by 0.65 eV on average, and was usually too narrow.", "Coordinates of k are in the reciprocal axes of the conventional cell.", "The remaining notes are on the crystal's structure and ground state.", "A crystal with this formula and space group has been made, but this one began from another, predicted structure, and needn't have the same arrangement of atoms.", "The gap in r²SCAN is typically 20 to 30% too narrow, by our tests."], "values": {"refractive_index_at_long_wavelengths": 1.56, "electronic_permittivity": 2.44, "refractive_index_at_589_nm": 1.58, "refractive_index_at_589_nm_by_polarisation": {"across c": 1.58, "along c": 1.57}, "birefringence_at_long_wavelengths": 0.009, "birefringence_at_589_nm": 0.01, "abbe_number": 44, "onset_of_direct_absorption_at_1_per_μm_eV": 7.42, "onset_above_band_gap_eV": 0.02, "onset_of_direct_absorption_at_10_per_μm_eV": 7.53, "direct_absorption_at_589_nm_per_μm": 0, "efficiency_of_an_ideal_solar_cell_0.5_μm_thick_by_direct_absorption_percent": 0.0}, "structure": {"origin_choice": 2, "cell": {"a": 7.576, "c": 18.636}, "sites": [["Cs", "4a", 0, 0.25, 0.125], ["Y", "4b", 0, 0.25, 0.625], ["B", "16f", 0.1125, 0.0022, 0.3039], ["H", "16f", 0.0434, 0.0288, 0.7098], ["H", "16f", 0.115, 0.0539, 0.543], ["H", "16f", 0.1204, 0.0319, 0.369], ["H", "16f", 0.1272, 0.42, 0.9804]], "relaxed_in": "r²SCAN", "starting_structure": "a calculated one from the Alexandria database"}, "ground_state": {"method": "r²SCAN", "program": "dft", "energy_above_hull_meV_per_atom": 0, "magnetic_order": "none"}, "notes_on_the_results": {"notes": ["Every transition is moved up by 0.84 eV, which makes the least direct gap 7.42 eV, as in HSE06. That is also its band gap, to within 0.02 eV.", "The transition across r²SCAN's least direct gap, at the zone-boundary point k = (0, 0, 1), is weak: its Kane energy 2|p|²/m is 0.51 eV, as a mean over polarisations (0.00 across c and 1.5 along c). Several states lie at each end, and the Kane energy is summed over those at one end. The first transition at that point whose mean Kane energy is 1 eV or more lies 0.14 eV higher.", "The polarisations' onsets lie close together: their spread, from where one reaches 1 per μm to where all do, is 0.05 eV.", "Up to 14 eV, the mean ε₂, smoothed by 0.1 eV, has peaks of 5.7 at 8.2 eV and 2.8 at 10.5 eV."]}, "run_times": {"this_property": ["HSE06 single point with band energies (44 atoms, 9 k-points, bands at 5 k-points): 18 s on 16 vCPUs (Intel Xeon).", "r²SCAN single point with independent-particle optics (44 atoms, 32 k-points, 194 bands, k·p interpolation between the k-points): 94 s on 4 vCPUs (Intel Xeon).", "r²SCAN single point with independent-particle optics (44 atoms, 32 k-points, 1 k-point for the optics, 101 empty bands): 11 s on 16 vCPUs (Intel Xeon).", "Together these used 14 vCPU-minutes."]}}